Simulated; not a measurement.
{"material": "GaN with B on 16.7% of the cation sites, as a (0001) film at +2% biaxial strain", "series": ["GaN with 8 X on cation sites, in a cell of 48 formula units, as a film at +2% strain: the element X changes", "Wurtzites with 8 B on cation sites, in a cell of 48 formula units, as a film at +2% strain: the host changes", "GaN with n B on cation sites, in a cell of 48 formula units, as a film at +2% strain: the number n changes", "GaN with 8 B on cation sites, in a cell of 48 formula units, as a film: the strain changes"], "method": "Plane-wave PAW DFT in our DFT code, with static nuclei, in a neutral periodic cell of 48 formula units, Ga40B8N48. Structures were searched with the learned potential PET-MAD, which also proposed the steps, and relaxed on r²SCAN+rVV10's forces at the k-point (¼, ¼, ¼). Values in r²SCAN, PBEsol and LDA are each relaxed again in that functional, on its own lattice, and HSE06's are single points on the r²SCAN+rVV10 structures. Energies, gaps and charges are taken on four k-points that include Γ, after a search for lower electronic states, which also tries spin in the main method, and in the others if the gap is narrow. A gap is between the last filled and the first empty level there, a defect's included. The smooth cutoff is centred at 570 eV, or 510 eV in HSE06. The film is a bulk cell with no surfaces, whose plane is held at this strain from the same composition's stress-free wurtzite phase (positive is tensile). Its height is free. The cations are in one fixed quasi-random arrangement. Coordinations are Hoppe's effective ones, with their weighted bond lengths. The layered structure is the wurtzite's own cell, relaxed with each column's mean buckling held at zero, so it needn't be a minimum. Two cells' levels are lined up by the mean electrostatic potential at their N atoms. There is no vibrational, surface or interface energy.", "known_errors": ["The checks against measurements give mean differences, for r²SCAN+rVV10 unless another method is named. Our marks were set beforehand. A value's is in brackets, and changes between compositions or stresses have to be within 50% of their size, with 80% going the right way.", "The lattice constant a, against AlScN and GaScN films: 0.8% off on 13 values (mark 1%); the changes are 31% off; 9 of 9 go the right way. This met our marks.", "The ratio c/a, against AlScN, AlBN, GaScN and ZnMgO films: 0.9% off on 20 values (mark 1.5%); the changes are 33% off; 12 of 12 go the right way. This met our marks.", "The HSE06 gap, against AlScN, AlBN, AlYN and ZnMgO films: 12% off on 13 values (mark 10%); the changes are 39% off; 7 of 8 go the right way. This missed our marks.", "The dopant's share past which rock salt is lower than wurtzite, against where it first appears in films: 33% off on 4 values (mark 25%). This missed our marks. It's 49% against 35 to 40% in AlScN, 37% against 58% in ZnMgO, and 19% against 30% in AlCrN.", "Other dopants weren't checked, nor the effects of vacancies or strain.", "VASP's r²SCAN+rVV10 differs by 1% on 7 energies (of 339 meV per formula unit on average).", "In undoped crystals, on 33 energies (of 350 meV per formula unit on average), the differences from the RPA are 3% for r²SCAN+rVV10, 5% for r²SCAN, 9% for PBEsol, 6% for LDA and 4% for HSE06.", "A doped cell's stress-free phases are searched twice, the second time harder. So a lower form may remain.", "Another quasi-random arrangement of the dopants changed 36 energies between phases by 5% on average, and 27 meV per formula unit at most."], "energy_over_the_wurtzite_phase_meV_per_formula_unit": {"layered hexagonal (held flat)": {"r²SCAN+rVV10": 381.4, "r²SCAN": 370.4, "PBEsol": 377.3, "LDA": 392.9, "HSE06": 375.6, "methods_agree_on_the_sign": "yes"}}, "lowest_of_these": {"r²SCAN+rVV10": "wurtzite", "r²SCAN": "wurtzite", "PBEsol": "wurtzite", "LDA": "wurtzite", "HSE06": "wurtzite"}, "changes": {"from": "GaN with B on 16.7% of the cation sites, as a (0001) film at 0% biaxial strain", "the layered hexagonal (held flat) phase's energy over the wurtzite phase's, in meV per formula unit": {"r²SCAN+rVV10": -34.1, "r²SCAN": -25.5, "PBEsol": -32.1, "LDA": -43.7, "HSE06": -25.1, "methods_agree_on_the_sign": "yes"}, "the wurtzite phase's gap, in eV": {"r²SCAN+rVV10": -0.5, "r²SCAN": -0.47, "PBEsol": -0.54, "LDA": -0.56, "HSE06": -0.49, "methods_agree_on_the_sign": "yes"}, "the wurtzite phase's last filled and first empty levels, in eV": {"HSE06": [0.34, -0.15]}}, "phases": {"wurtzite": {"search": "PET-MAD relaxed 25 starts, of which 25 kept this phase, and r²SCAN+rVV10 refined 2.", "r²SCAN+rVV10": {"a_A": 3.132, "c_A": 4.972, "c_over_a": 1.588, "mean_u": 0.3782, "least_and_most_buckling_of_a_column_A": [0.5, 0.81], "volume_per_cation_site_A3": 21.11, "by_element": {"Ga": {"coordination": 4.0, "bond_A": 1.949, "bader_charge_e": 1.66}, "B": {"coordination": 3.7, "bond_A": 1.616, "bader_charge_e": 2.22}, "N": {"coordination": 3.2, "bond_A": 1.825, "bader_charge_e": -1.75}}, "mean_stress_in_the_plane_GPa": 6.6}, "r²SCAN": {"a_A": 3.138, "c_A": 4.982}, "PBEsol": {"a_A": 3.135, "c_A": 4.98}, "LDA": {"a_A": 3.11, "c_A": 4.936}, "gap_eV": {"r²SCAN+rVV10": 2.18, "r²SCAN": 2.14, "PBEsol": 1.75, "LDA": 2.02, "HSE06": 3.07}}, "layered hexagonal (held flat)": {"r²SCAN+rVV10": {"a_A": 3.132, "c_A": 5.115, "c_over_a": 1.633, "mean_u": 0.5, "least_and_most_buckling_of_a_column_A": [0.0, 0.0], "volume_per_cation_site_A3": 21.72, "by_element": {"Ga": {"coordination": 3.4, "bond_A": 1.901, "bader_charge_e": 1.69}, "B": {"coordination": 2.8, "bond_A": 1.479, "bader_charge_e": 2.26}, "N": {"coordination": 2.5, "bond_A": 1.731, "bader_charge_e": -1.78}}, "mean_stress_in_the_plane_GPa": -0.3}, "r²SCAN": {"a_A": 3.138, "c_A": 5.173}, "PBEsol": {"a_A": 3.135, "c_A": 5.124}, "LDA": {"a_A": 3.11, "c_A": 5.065}, "gap_eV": {"r²SCAN+rVV10": 1.85, "r²SCAN": 1.83, "PBEsol": 1.42, "LDA": 1.77, "HSE06": 2.73}, "last_filled_and_first_empty_levels'_shifts_from_the_wurtzite_phase_eV": {"HSE06": [0.16, -0.18]}}}, "r²SCAN+rVV10_structure_of_the_wurtzite_phase": {"cell_A": [[9.395, 0.0, 0.0], [0.0, 10.848, 0.0], [0.0, 0.0, 9.944]], "fractional_positions": {"Ga": "0.9951 0.9977 0.0012; 0.1693 0.2540 0.9990; 0.9984 0.1732 0.2500; 0.1725 0.4265 0.2523; 0.0051 0.0005 0.4997; 0.1744 0.2534 0.4993; 0.0028 0.1676 0.7507; 0.1771 0.4313 0.7385; 0.9967 0.4980 0.0058; 0.1735 0.7448 0.9953; 0.9992 0.6618 0.2503; 0.1721 0.9122 0.2542; 0.0035 0.5028 0.4947; 0.1804 0.7473 0.4967; 0.0010 0.6681 0.7494; 0.1735 0.9141 0.7427; 0.3381 0.0002 0.9978; 0.5009 0.2464 0.9980; 0.3349 0.1669 0.2566; 0.4961 0.4358 0.2558; 0.4925 0.2591 0.5056; 0.3368 0.1713 0.7441; 0.3405 0.5074 0.9830; 0.4902 0.7498 0.0036; 0.4891 0.9098 0.2468; 0.4878 0.7446 0.4834; 0.4945 0.9109 0.7468; 0.8303 0.2482 0.0084; 0.6624 0.1738 0.2454; 0.6536 0.0034 0.4976; 0.8318 0.2527 0.4953; 0.6679 0.1624 0.7581; 0.8314 0.4149 0.7512; 0.6702 0.5014 0.0105; 0.8185 0.7505 0.0055; 0.8201 0.9137 0.2467; 0.6548 0.4962 0.4972; 0.8291 0.7525 0.4990; 0.6451 0.6579 0.7506; 0.8235 0.9156 0.7566", "B": "0.3345 0.0001 0.5025; 0.5385 0.3989 0.7643; 0.3326 0.6629 0.2458; 0.3276 0.5128 0.5004; 0.3288 0.6652 0.7313; 0.6625 0.9984 0.0046; 0.8376 0.4191 0.2596; 0.7034 0.6439 0.2682", "N": "0.9963 0.9961 0.1954; 0.1701 0.2563 0.1937; 0.0031 0.1705 0.4420; 0.1898 0.4301 0.4470; 0.9972 0.9957 0.6942; 0.1690 0.2573 0.6911; 0.9994 0.1675 0.9453; 0.1687 0.4222 0.9362; 0.9791 0.4875 0.2032; 0.1809 0.7356 0.1945; 0.0019 0.6745 0.4422; 0.1913 0.9265 0.4502; 0.9922 0.5010 0.6869; 0.1850 0.7423 0.6913; 0.9927 0.6697 0.9463; 0.1676 0.9153 0.9378; 0.3293 0.0042 0.1871; 0.4957 0.2650 0.1906; 0.3366 0.1462 0.4520; 0.4694 0.4306 0.4481; 0.3363 0.0045 0.6663; 0.5078 0.2737 0.7029; 0.3332 0.1664 0.9357; 0.5116 0.4119 0.9160; 0.3338 0.5257 0.1815; 0.4626 0.7389 0.1950; 0.3305 0.6465 0.4147; 0.4752 0.9249 0.4443; 0.3210 0.5346 0.6592; 0.4742 0.7386 0.6826; 0.3338 0.6672 0.8999; 0.5196 0.9249 0.9454; 0.6579 0.0008 0.1688; 0.8301 0.2767 0.2022; 0.6591 0.1727 0.4389; 0.8321 0.4196 0.4204; 0.6597 0.9995 0.6881; 0.8321 0.2478 0.6898; 0.6670 0.1428 0.9537; 0.8305 0.4138 0.9421; 0.6898 0.5101 0.2103; 0.8080 0.7332 0.2028; 0.6690 0.6627 0.4173; 0.8273 0.9214 0.4392; 0.6457 0.4832 0.6960; 0.8205 0.7455 0.6926; 0.6568 0.6639 0.9419; 0.8067 0.9255 0.9541"}}, "run_times": ["one phase's search with PET-MAD, and its r²SCAN+rVV10 relaxations in our DFT code (96 atoms): 242 s on 4 vCPUs (AMD EPYC).", "one phase's search with PET-MAD, and its r²SCAN+rVV10 relaxations in our DFT code (96 atoms): 132 s on 8 vCPUs (AMD EPYC).", "one phase's r²SCAN+rVV10 relaxations in our DFT code as a clamped film, with starts and steps from PET-MAD (96 atoms): 317 s on 8 vCPUs (AMD EPYC).", "one route's r²SCAN+rVV10 relaxations and elastic bands in our DFT code, with starts and steps from PET-MAD (96 atoms): 1,516 s on 8 vCPUs (Intel Xeon).", "r²SCAN+rVV10 single points in our DFT code, with a search for lower electronic states and Bader charges (96 atoms): 258 s on 16 vCPUs (Intel Xeon 6975P-C).", "the phases, bands and saddle relaxed again in r²SCAN, in our DFT code, with steps from PET-MAD (96 atoms): 1,473 s on 8 vCPUs (Intel Xeon).", "r²SCAN single points in our DFT code, with a search for lower electronic states (96 atoms): 41 s on 16 vCPUs (AMD EPYC).", "the phases, bands and saddle relaxed again in PBEsol, in our DFT code, with steps from PET-MAD (96 atoms): 810 s on 8 vCPUs (AMD EPYC).", "PBEsol single points in our DFT code, with a search for lower electronic states (96 atoms): 51 s on 16 vCPUs (Intel Xeon).", "the phases, bands and saddle relaxed again in LDA, in our DFT code, with steps from PET-MAD (96 atoms): 2,270 s on 8 vCPUs (Intel Xeon).", "LDA single points in our DFT code, with a search for lower electronic states (96 atoms): 73 s on 16 vCPUs (Intel Xeon).", "HSE06 single points in our DFT code, with a search for lower electronic states (96 atoms): 28 s on one H100."]}